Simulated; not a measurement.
{"formula": "La3AgSn2", "space_group": "Pnma", "property": "magnetic ground state among collinear orders", "method": {"name": "r²SCAN", "program": "dft", "known_error": "On metals with no moment on V to Ni or in an f shell in our tests, it told rightly whether a magnet has a net moment or is an antiferromagnet in 4 of 7, gave moments to 7 of 18 that have no magnetic order, and made weak magnets' moments several times too large. Its competing phases and elements may have used any of our builds. Put on one zero, their energies agreed within 0.13 meV per atom in nine of ten, but about one magnetic run in fifty ended in another state."}, "notes": ["The moments are spins alone, and a site's is that within a sphere whose radius is about 0.4 of its atom's shortest bond.", "A label such as La1 counts that element's sites, in the structure's order.", "The values with spin–orbit coupling rest on a further run, with no atom moved and the spins started along c. All the others leave it out.", "The polarisation is averaged over about 0.1 eV.", "r²SCAN can give a metal moments that are too large, or that the real one lacks, and can choose the wrong order."], "caution": "Some of these results are doubtful; see the notes after them.", "values": {"magnetic_order": "ferromagnetic", "kind_of_order_is_decided_in_this_method": true, "net_moment_μB_per_formula_unit": 1.9, "magnetisation_T": 0.12, "site_moments_μB": {"La1": 0.23, "La2": 0.26, "La3": 0.18, "Ag": 0.04}, "spin_polarisation_at_fermi_level_percent": 56, "with_spin_orbit": {"sizes_of_spin_moments_μB": {"La": 0.22}, "net_spin_moment_μB_per_formula_unit": 1.91}, "without_it_on_the_same_k_points": {"sizes_of_spin_moments_μB": {"La": 0.22}, "net_spin_moment_μB_per_formula_unit": 1.91}, "list_of_orders": [{"order": "parallel spins", "energy_meV_per_magnetic_atom": 0}, {"order": "parallel spins on La2 with the smaller La2 opposed (0.2 μB on only 1/6 of the La)", "energy_meV_per_magnetic_atom": 12.5}, {"order": "spins opposed in all of the La1–La1 pairs at 7.16 Å (0.2 μB on only 1/3 of the La)", "energy_meV_per_magnetic_atom": 16.0}]}, "structure": {"cell": {"a": 12.904, "b": 4.713, "c": 12.439}, "sites": [["La", "4c", 0.0487, 0.25, 0.1252], ["La", "4c", 0.2128, 0.25, 0.806], ["La", "4c", 0.371, 0.25, 0.066], ["Ag", "4c", 0.1273, 0.25, 0.3757], ["Sn", "4c", 0.3104, 0.25, 0.5057], ["Sn", "4c", 0.4833, 0.25, 0.8183]], "relaxed_in": "r²SCAN", "starting_structure": "a calculated one from the Alexandria database"}, "ground_state": {"method": "r²SCAN", "program": "dft", "energy_above_hull_meV_per_atom": 25}, "notes_on_the_results": {"notes": ["By their coarse meshes of k-points, the list's energies can be several meV off.", "This is the lowest state found from 33 collinear starts. The list's distances and energies, per La, are from rougher runs with fewer k-points, on the structure relaxed from parallel spins. With the two compared states relaxed and with the full k-points, the best other state lies 10.5 meV per La higher. The list leaves out further states, from +16.5 up."]}}